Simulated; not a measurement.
{"formula": "MoIr", "space_group": "Pmma", "property": "relaxed structure and formation energy", "method": {"name": "r²SCAN", "program": "dft", "known_error": "On alloys and other crystals with few anions or none in our tests, it missed measured formation enthalpies by 0.05 eV per atom and volumes by 1.5% on average."}, "notes": ["A learned potential took the relaxation's first steps, and DFT finished it. No distortion of lower symmetry was looked for, except any that an order of spins or orbitals brings, so the crystal may be unstable against one.", "The values with spin–orbit coupling rest on a further run, with no atom moved. All the others leave it out.", "The hull is built from a list of measured and predicted phases of these elements, in the same method. Most of those were relaxed by a learned potential and then loosely by DFT, which in a few left the potential's cell as it was.", "In our tests the cohesive energies of 22 transition metals missed by 0.4 eV per atom on average, and a compound carries its elements' errors in proportion.", "The states at the Fermi level are averaged over about 0.1 eV.", "The formation energy is relative to bcc Mo and fcc Ir."], "structure": {"cell": {"a": 4.43, "b": 2.76, "c": 4.819}, "sites": [["Mo", "2e", 0.25, 0, 0.1707], ["Ir", "2f", 0.25, 0.5, 0.6756]], "relaxed_in": "r²SCAN", "before_relaxation": {"source": "a measured one from the Crystallography Open Database", "space_group": "Pmma", "cell": {"a": 4.429, "b": 2.752, "c": 4.804}, "sites": [["Mo", "2e", 0.25, 0, 0.167], ["Ir", "2f", 0.25, 0.5, 0.667]]}}, "values": {"formation_energy_eV_per_atom": -0.34, "energy_above_hull_meV_per_atom": 0, "cohesive_energy_eV_per_atom": 6.72, "band_gap_eV": 0.0, "states_at_fermi_level_per_eV_per_atom": 0.65, "unenhanced_sommerfeld_coefficient_mJ_per_K2_per_mol_of_atoms": 1.52, "density_g_per_cm3": 16.24, "volume_Å3_per_atom": 14.73, "magnetic_order": "none", "formation_energy_with_spin_orbit_eV_per_atom": -0.341, "band_gap_with_spin_orbit_eV": 0.0, "states_at_fermi_level_with_spin_orbit_per_eV_per_atom": 0.66, "dimensions_of_bonding": 3, "is_polar": false, "nearest_neighbours_Å": {"Mo–Ir": 2.71}, "neighbours": {"Mo": "8 Ir (4 at 2.71, 2 at 2.76 and 2 at 2.80 Å) and 4 Mo at 2.76 Å [anticuboctahedron]", "Ir": "8 Mo (4 at 2.71, 2 at 2.76 and 2 at 2.80 Å) and 4 Ir (2 at 2.76 and 2 at 2.79 Å) [anticuboctahedron]"}, "lowest_mixture_of_other_formulas": [{"formula": "MoIr2", "space_group": "Pnma", "share_of_atoms": 0.75, "formation_energy_eV_per_atom": -0.361, "structure_is_from": "Alexandria"}, {"formula": "Mo", "share_of_atoms": 0.25}], "energy_above_that_mixture_meV_per_atom": -69}, "measured": ["Measured at an unlisted temperature: a = 4.429 Å, b = 2.752 Å and c = 4.804 Å (Giessen et al., Journal of the Less-Common Metals 10, 147, 1966; COD 1523679). The relaxed volume is 0.6% larger. In the measured cell, the relaxed fractional coordinates put every atom within 0.05 Å of its measured place.", "Measured: band gap 0 eV (a metal, no gap).", "Measured: volume 14.64 Å³/atom (diffraction)."], "notes_on_the_results": {"notes": ["Learned potentials relaxed some other structures of this formula and put them higher, and DFT didn't calculate them. The nearest is in space group P-6m2, and is estimated to lie about 135 meV per atom higher.", "The relaxed crystal is itself among the listed phases, one from the Materials Project, and the Materials Project or the COD lists a sample in its space group.", "No lower state came from starting with parallel or opposed spins."]}, "run_times": {"relaxation_and_ground_state": ["r²SCAN single point, 12 runs: from 4 s (4 atoms, 540 k-points, light settings) to 1.7 min (4 atoms, 540 k-points, spin-polarised, light settings) on 4 vCPUs (Intel Xeon), summing to 6.5 min.", "r²SCAN relaxation (4 atoms, 648 k-points, 6 steps): 39 s on 4 vCPUs (Intel Xeon).", "r²SCAN relaxation (4 atoms, 3,520 k-points, 5 steps): 34 s on 16 vCPUs (Intel Xeon).", "r²SCAN single point with band energies (4 atoms, 672 k-points, bands at 576 k-points): 14 s on 4 vCPUs (Intel Xeon).", "r²SCAN single point with density of states (4 atoms, 2,592 k-points): 25 s on 4 vCPUs (Intel Xeon).", "r²SCAN+SOC single point with density of states (4 atoms, 2,592 k-points): 72 s on 16 vCPUs (Intel Xeon).", "Together these used 59 vCPU-minutes."]}}